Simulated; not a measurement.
{"material": "CuAl₂ with Co on 2 of 8 Cu sites", "family": "alloyed compounds of solder joints and wire bonds", "design": {"compound": "CuAl2", "pad_additive": "Co", "pad_percent": 20, "solder_additive": "none", "solder_percent": 10}, "formula": "Cu3CoAl8", "started_from": "a measured structure of the plain compound (Meetsma et al., Journal of Solid State Chemistry, 1989; Crystallography Open Database 9012196)", "space_group_of_that_start": "I4/mcm", "method": "r²SCAN, at 0 K, with the cell and atoms relaxed and without spin–orbit coupling", "check_against_measurements": {"summary": "For plain compounds the change of volume passed its check against diffraction, where differences between two missed by 1.6 percentage points (root mean square, 106 crystals), or 2.1 for those of Fe and Co (19). So did an additive's effect on it in alloys without Fe or Co, missing by 0.8 in 10 series. The heat was compared with calorimetry on 52 crystals, and on 11 additions, whose effects it missed by 3.7 kJ for each mole of atoms, against a bar of 2.5, and the energy above rivals is unchecked.", "properties": {"change of volume": {"bar": "missed, with an error in an additive's effect of 1.01 percentage points in alloys with Fe or Co, the only ones that missed, against a bar of 1 and 1.7 for predicting no change", "least_change_taken_as_resolved": "2.2 percentage points"}, "heat of reaction": {"bar": "missed, with an error in a change of 11 kJ for each mole of atoms, against a bar of 8 and 27 for predicting no change", "least_change_taken_as_resolved": "11.1 kJ/mol of atoms"}}}, "warnings": "The compound is in the lowest of the ordered structures that were tried, which isn't always the one that is known, and it may form only when hot or under pressure. Most measured compounds of Cu, Ni, Fe and Co give out more heat than is calculated, so a positive heat needn't mean that one doesn't form. The rivals are the elements and a list of binary compounds, calculated in the same way, with no solid solutions or ternary compounds. Phonons aren't tested.", "volume_change_on_forming_from_the_solid_elements_percent": -1.73, "heat_of_formation_kJ_per_mole_of_atoms": -19.77, "energy_above_its_rivals_kJ_per_mole_of_atoms": 4.55, "rivals_lowest_mixture_by_shares_of_the_atoms": {"Co2Al9": 0.458, "Cu2Al3": 0.208, "CuAl": 0.333}, "largest_move_of_an_atom_on_relaxing_angstrom": 0.07, "largest_strain_of_the_cells_shape_percent": 0.5, "passes_the_test_of_stability": true, "test_of_stability": "On relaxing, no atom moves by over 0.6 Å and the cell's shape strains by at most 12%. The crystal also lies at most 5 kJ for each mole of atoms above its rivals, or, if the compound without additives already lies above its own rivals, at most 5 kJ more than that.", "volume_cubic_angstrom_per_atom": 14.105, "density_g_per_cm3": 4.566, "structure_before_relaxing": {"cell_angstrom": [[5.9611, 0.0, 0.0], [0.0, 5.9611, 0.0], [0.0, 0.0, 4.7919]], "symbols": ["Co", "Cu", "Al", "Al", "Al", "Al", "Cu", "Cu", "Al", "Al", "Al", "Al"], "fractional_positions": [[0.0, 0.0, 0.0], [0.0, 0.0, 0.5], [0.1581, 0.6581, 0.75], [0.3419, 0.8419, 0.25], [0.3419, 0.1581, 0.75], [0.1581, 0.3419, 0.25], [0.5, 0.5, 0.5], [0.5, 0.5, 0.0], [0.6581, 0.1581, 0.25], [0.8419, 0.3419, 0.75], [0.8419, 0.6581, 0.25], [0.6581, 0.8419, 0.75]]}, "structure_after_relaxing": {"cell_angstrom": [[5.9644, 0.0, 0.0], [0.0, 5.9644, 0.0], [0.0, 0.0, 4.758]], "symbols": ["Co", "Cu", "Al", "Al", "Al", "Al", "Cu", "Cu", "Al", "Al", "Al", "Al"], "fractional_positions": [[0.0, 0.0, 0.0], [-0.0, 0.0, 0.5], [0.15629, 0.66792, 0.75778], [0.33208, 0.84371, 0.24222], [0.33208, 0.15629, 0.75778], [0.15629, 0.33208, 0.24222], [0.5, 0.5, 0.5], [0.5, 0.5, -0.0], [0.66792, 0.15629, 0.24222], [0.84371, 0.33208, 0.75778], [0.84371, 0.66792, 0.24222], [0.66792, 0.84371, 0.75778]]}, "additives_sites": "One ordered arrangement, the lowest that the learned potential PET-MAD found on relaxing candidates. It also gave the starting volume.", "unused_percentage": "Where the design's additive is \"none\", nothing is added, and the percentage beside it has no effect.", "run_times": ["search of arrangements with the learned potential PET-MAD (24 atoms): 32 s on 16 vCPUs (AMD EPYC).", "r²SCAN relaxation of the cell, 2 runs (12 atoms): 52 to 92 s each on 16 vCPUs (Intel Xeon).", "r²SCAN bands in the DFT code (12 atoms): 16 s on 16 vCPUs (AMD EPYC)."]}